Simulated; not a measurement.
{"formula": "BaSr2In2As4", "space_group": "C2/m", "property": "spin–orbit splittings at the band edges", "method": {"name": "r²SCAN with spin–orbit coupling", "program": "dft", "known_error": "In our tests on 11 semiconductors with no atom heavier than tellurium, r²SCAN's split-off energies were typically 5% under the measured ones (in Carrier and Wei, arXiv:cond-mat/0403409), while its gaps are usually too narrow, and its spin splittings have had only one test against measurement (Sakano et al., arXiv:1205.3005)."}, "notes": ["The bands, and so the gap, were made self-consistent with spin–orbit coupling, with no atom moved.", "The crystal has an inversion, which with time reversal keeps every level twofold, so no band's spins are split.", "Coordinates of k are in the reciprocal axes of the conventional cell."], "caution": "The crystal's structure or ground state is in some doubt; see the notes after the results.", "values": {"r²SCAN_gap_without_the_coupling_eV": 0.26, "r²SCAN_gap_with_the_coupling_eV": 0.26, "valence_top_at": "near k = (1, 0.12, 0)", "conduction_bottom_at": "near k = (0.64, 0, 0.15)", "valence_spin_splitting_meV": 0, "valence_spin_splitting_coefficient_α_eV_Å": 0, "conduction_spin_splitting_meV": 0, "conduction_spin_splitting_coefficient_α_eV_Å": 0}, "structure": {"cell": {"a": 16.638, "b": 4.332, "c": 7.685, "beta": 109.43}, "sites": [["Ba", "2a", 0, 0, 0], ["Sr", "4i", 0.1253, 0, 0.545], ["In", "4i", 0.3298, 0, 0.011], ["As", "4i", 0.219, 0, 0.2204], ["As", "4i", 0.4734, 0, 0.2974]], "relaxed_in": "r²SCAN+rVV10", "starting_structure": "a calculated one from the Alexandria database"}, "ground_state": {"method": "r²SCAN+rVV10", "program": "dft", "energy_above_hull_meV_per_atom": 90, "magnetic_order": "none"}, "notes_on_the_results": {"notes": ["Without the coupling, neither edge is a threefold level that lies clear of the other bands, so no split-off energy is given.", "The remaining notes are on the crystal's structure and ground state.", "In r²SCAN+rVV10, a gap as narrow as this crystal's is often half the real one, or less."]}, "run_times": {"this_property": ["r²SCAN single point, 2 runs (9 atoms): 8 s (36 k-points) and 16 s (160 k-points) on 4 vCPUs (AMD EPYC).", "r²SCAN single point with band energies (9 atoms, 96 k-points, bands at 156 k-points): 14 s on 16 vCPUs (AMD EPYC).", "r²SCAN single point with band energies, 2 runs (9 atoms, 96 k-points): 17 s (bands at 31 k-points) and 18 s (bands at 41 k-points) on 4 vCPUs (AMD EPYC).", "r²SCAN+SOC single point with band energies (9 atoms, 60 k-points, with a search for the band edges over many further k-points): 14 s on 16 vCPUs (AMD EPYC).", "Together these used 11 vCPU-minutes."]}}